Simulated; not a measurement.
{"formula": "LaTiSbO6", "space_group": "P312", "property": "Mössbauer parameters", "of": {"nucleus": "121Sb"}, "method": {"name": "r²SCAN", "program": "dft", "known_error": "In our tests its isomer shifts missed 16 measured ones by 0.5 mm/s on average, and its quadrupole couplings missed 83 measured ones of various elements, three of them Sb's, by 10% in the median."}, "notes": ["The parameters are for atoms at rest. Velocities are for the γ ray of 37.13 keV. The coupling is eQVzz, for the ground level's tabulated quadrupole moment Q of −543 mb (Stone, IAEA, INDC(NDS)-0833, 2021).", "The isomer shift is against InSb, from the density at the nucleus by a straight line that is fitted to the measured shifts of 16 sites. In our tests that line put InSb itself at +0.47 mm/s, and not at zero. How well it ranks similar crystals hasn't been tested.", "Spin–orbit coupling is left out, which can move the gradients at and beside Sb. In our tests it moved some heavy elements' by next to nothing, and Bi's in Bi₂Se₃ by over half.", "The remaining notes are on the crystal's structure and ground state.", "In a wide-gap oxide of Ti, V, Nb, Ta, Mo or W, the gap in r²SCAN is typically 0 to 15% below the measured edge of absorption, by our tests."], "caution": "The crystal's structure or ground state is in some doubt; see the notes after the results.", "structure": {"cell": {"a": 5.225, "c": 5.187}, "sites": [["La", "1a", 0, 0, 0], ["Ti", "1d", "1/3", "2/3", 0.5], ["Sb", "1f", "2/3", "1/3", 0.5], ["O", "6l", 0.0019, 0.3754, 0.289]], "relaxed_in": "r²SCAN", "starting_structure": "a calculated one from the Materials Project"}, "values": {"sites": {"Sb": {"isomer_shift_mm_per_s": 8.15, "quadrupole_coupling_mm_per_s": -0.73, "Vzz_1e21_V_per_m2": 1.67, "asymmetry": 0, "Vzz_axis": "along c"}}}, "ground_state": {"method": "r²SCAN", "program": "dft", "energy_above_hull_meV_per_atom": 8, "magnetic_order": "none"}, "notes_on_the_results": {"notes": ["By Löwdin's projections, Sb's valence shell holds 0.97 s and 1.77 p electrons, of which the p orbital along the axis of Vzz holds 0.58 electrons, and the two across it 0.59 each on average. These counts move charge from anions to cations, so they compare only between sites with like neighbours, and to about 0.03 electron. In our tests an imbalance of under 0.2 electron followed the gradient poorly. In a few test crystals an s electron was worth about −19 mm/s of shift, and a p electron +1.", "The remaining notes are on the crystal's structure and ground state.", "The crystal lies 8 meV per atom above another structure of this formula, one built by analogy with a form of LaTiTaO₆, in space group Pna2_1."]}, "run_times": {"this_property": ["r²SCAN single point with electric field gradients (9 atoms, 7×7×7 k-mesh): 10 s on 4 vCPUs (AMD EPYC).", "r²SCAN single point (9 atoms, 7×7×7 k-mesh): 13 s on 4 vCPUs (AMD EPYC).", "Together these used 92 vCPU-seconds."]}}